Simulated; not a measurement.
{"formula": "C10H14N8O5", "space_group": "Pmmn", "property": "Bader charges", "method": {"name": "r²SCAN+rVV10, with Bader's analysis of the density", "program": "our DFT code", "known_error": "In our tests on over 100 crystals, our DFT code's and VASP's mean charges of an element differed by 0.01 e in the median, and by about 0.3 e at most, in perchlorates, where our DFT code's match a calculation with all the electrons."}, "notes": ["Sites are numbered by element in the order of the structure's list, and are given only where an element's atoms differ by 0.05 e or more.", "A Bader charge is not an oxidation state: in a salt it's usually smaller, and in an alloy it also counts how the atoms share the space.", "Our own script averages the atoms' charges, and gives any maximum of the density on a bond between two like atoms of a non-metal or metalloid to those atoms.", "The remaining notes are on the crystal's structure and ground state.", "In a crystal of molecules, the gap in r²SCAN+rVV10 was typically 35 to 45% narrower than by G₀W₀ in our tests."], "structure": {"origin_choice": 2, "cell": {"a": 10.173, "b": 11.912, "c": 4.895}, "sites": [["C", "4e", 0.25, 0.0163, 0.088], ["C", "4e", 0.25, 0.5921, 0.9069], ["C", "4f", 0.579, 0.25, 0.1309], ["C", "8g", 0.0648, 0.591, 0.1914], ["H", "4e", 0.25, 0.0941, 0.9714], ["H", "4e", 0.25, 0.5758, 0.687], ["H", "4f", 0.0274, 0.25, 0.1017], ["H", "4f", 0.1748, 0.25, 0.5519], ["H", "4f", 0.5999, 0.25, 0.3501], ["H", "8g", 0.1032, 0.057, 0.4015], ["O", "2a", 0.25, 0.25, 0.4305], ["O", "8g", 0.0384, 0.1223, 0.7002], ["N", "8g", 0.1297, 0.6481, -0.0119], ["N", "8g", 0.1313, 0.4955, 0.2462]], "relaxed_in": "r²SCAN+rVV10", "starting_structure": "a measured one from the Crystallography Open Database"}, "values": {"mean_charges_e": {"C": 1.25, "H": 0.29, "O": -1.27, "N": -1.29}, "charges_of_unlike_sites_e": {"C1": 0.79, "C2": 0.74, "C3": 0.76, "C4": 1.99, "H1": 0.11, "H2": 0.07, "H3": 0.13, "H4": 0.61, "H5": 0.07, "H6": 0.53, "O1": -1.22, "O2": -1.28, "N1": -1.26, "N2": -1.32}, "mean_basin_volumes_Å3": {"C": 5.3, "H": 4.4, "O": 16.8, "N": 12.0}}, "ground_state": {"method": "r²SCAN+rVV10", "program": "our DFT code", "energy_above_hull_meV_per_atom": 114, "magnetic_order": "none"}, "notes_on_the_results": {"notes": ["The remaining notes are on the crystal's structure and ground state.", "Its volume ends 5% smaller than in the measured structure from which it began. The calculation leaves out thermal and zero-point expansion."]}, "run_times": {"this_property": ["Our DFT code, r²SCAN+rVV10 single point with Bader charges (74 atoms, 72 k-points): 42 s on 16 vCPUs (Intel Xeon)."]}}